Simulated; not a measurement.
{"formula": "Tl5Nb2S4Cl9", "space_group": "Immm", "property": "dielectric response", "method": {"name": "r²SCAN perturbation theory for the field, and r²SCAN+rVV10 finite displacements for the vibrations, at 0 K", "program": "dft"}, "notes": ["The indices and the reflectance, at normal incidence, hold well below the gap and above the vibrations, and the polarisability is by Clausius and Mossotti's relation. A single permittivity is a mean over directions, and the single index and the reflectance follow from the mean electronic permittivity. The principal indices are listed lowest first, and the birefringence is their spread.", "Tensors have x along a and y in the plane of a and b, and a Born tensor is that of the atom at its site's listed position, with a row for each direction of the field. An element's sites are numbered in the structure's order.", "The listed frequencies are harmonic, at Γ and transverse, with each degenerate set given once, and a negative one is imaginary. Stability away from Γ wasn't calculated.", "The values leave out spin–orbit coupling.", "The remaining notes are on the crystal's structure and ground state.", "The gap in r²SCAN+rVV10 is typically 20 to 30% too narrow, by our tests."], "values": {"static_permittivity": null, "electronic_permittivity": 4.77, "ionic_permittivity": null, "refractive_index": 2.18, "principal_refractive_indices": [2.14, 2.149, 2.259], "birefringence": 0.119, "reflectance_below_the_gap": 0.138, "electronic_polarisability_Å3_per_formula_unit": 68.1, "static_permittivity_tensor": null, "electronic_permittivity_tensor": [[4.62, 0, 0], [0, 4.58, 0], [0, 0, 5.1]], "born_charges_e": [{"site": "Tl1", "mean": 1.93, "tensor": [[1.45, 0, 0], [0, 2.63, 0], [0, 0, 1.7]]}, {"site": "Tl2", "mean": 2.0, "tensor": [[1.85, 0, 0], [0, 1.92, -0.19], [0, -0.25, 2.25]]}, {"site": "Nb", "mean": 2.41, "tensor": [[2.08, 0, 0], [0, 2.4, 0], [0, 0, 2.75]]}, {"site": "S", "mean": -0.34, "tensor": [[-0.59, 0.79, 0], [0.22, -0.12, 0], [0, 0, -0.32]]}, {"site": "Cl1", "mean": -1.8, "tensor": [[-1.63, 0, 0], [0, -1.74, 0], [0, 0, -2.03]]}, {"site": "Cl2", "mean": -1.41, "tensor": [[-0.87, 0, 0], [0, -1.86, -0.03], [0, 0.16, -1.51]]}, {"site": "Cl3", "mean": -1.49, "tensor": [[-1.38, 0, -0.26], [0, -1.37, 0], [-0.48, 0, -1.71]]}], "infrared_active_frequencies_cm-1": [-46, -11, 29, 40, 41, 45, 53, 59, 69, 81, 96, 102, 109, 153, 158, 170, 190, 202, 216, 226, 230, 266, 304, 344, 355, 583], "permittivity_that_each_adds": null, "other_optical_frequencies_cm-1": [28, 31, 32, 42, 43, 45, 45, 56, 58, 95, 106, 127, 142, 144, 147, 162, 179, 182, 187, 195, 200, 218, 221, 229, 233, 283, 301, 311, 315, 334, 595], "highest_polar_longitudinal_frequency_cm-1": 585}, "structure": {"cell": {"a": 6.939, "b": 9.411, "c": 15.686}, "sites": [["Tl", "2a", 0, 0, 0], ["Tl", "8l", 0, 0.2834, 0.3343], ["Nb", "4j", 0.5, 0, 0.4079], ["S", "8n", 0.2558, 0.3932, 0], ["Cl", "2b", 0, 0.5, 0.5], ["Cl", "8l", 0, 0.2343, 0.1379], ["Cl", "8m", 0.2525, 0, 0.2891]], "relaxed_in": "r²SCAN+rVV10", "starting_structure": "a calculated one from the Materials Project"}, "ground_state": {"method": "r²SCAN+rVV10", "program": "dft", "energy_above_hull_meV_per_atom": 0, "magnetic_order": "none"}, "notes_on_the_results": {"notes": ["The static permittivity is too unsure to count as a result. A vibration at Γ is imaginary, at 46i cm⁻¹, so in r²SCAN+rVV10 the crystal would distort, unless zero-point motion or heat holds it. The ions' response holds only at a minimum. Moving the atoms along the vibration at 46i cm⁻¹ would lower the space group to Imm2. From the electrons and the real vibrations alone, the static permittivity would be 14.2 along a, 13.7 along b and 12.7 along c, with a mean of 13.5. That leaves out a polar vibration that came out imaginary or at zero, so a real crystal's value may be far higher for a field along that vibration's dipole.", "The lowest optical vibration's kinetic energy is 88% Cl and 11% Tl, and the highest one's 99% S.", "By site, the lowest vibration's kinetic energy is 87% Cl1 and 11% Tl1.", "The structure's symmetry forbids piezoelectricity."], "on_the_method": {"known_error": "In our tests against measurements, in r²SCAN, electronic permittivities under 5, in transition metals' compounds, were typically 10% off (4 crystals)."}}, "run_times": {"this_property": ["r²SCAN+rVV10 finite-difference Γ-point phonons with their ground state (20 atoms, 32 k-points): 3.5 min on 16 vCPUs (Intel Xeon).", "r²SCAN DFPT permittivity and Born charges with their ground state (20 atoms, 32 k-points, further k-points of its own for the field's response): 29 s on 16 vCPUs (AMD EPYC).", "Together these used 64 vCPU-minutes."]}}